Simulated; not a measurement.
{"formula": "Np2O2S", "space_group": "P-3m1", "property": "effective masses", "method": {"name": "r²SCAN without spin–orbit coupling or phonons, as the bare bands' conductivity masses, averaged over each edge's carriers at 300 K", "program": "The DFT code and BoltzTraP2 26.3.1"}, "notes": ["A carrier's mass is the harmonic mean over directions.", "The distance to the next band is the least at one k-point, among the states within 0.1 eV of the edge.", "The masses are averaged over magnetic domains.", "The moments are held in their order, which a real crystal may have lost at 300 K. Another order, even of nearly the same energy, can halve or double a heavy mass.", "In reality an actinide's 5f bands are much changed by spin–orbit coupling and by correlation, which are left out, so the figures for any edge that is made of them are only a rough guide.", "The remaining notes are on the crystal's structure and ground state.", "A partly filled 5f shell has several states in r²SCAN, and a calculation can end in one that is up to 0.1 eV per atom above the lowest, with another gap and another ranking of the magnetic orders.", "The ground state's moments on neptunium are the spins alone, without the orbital moments that spin–orbit coupling brings. The real moments on neptunium, and their order, may be quite different, or they may vanish.", "r²SCAN puts the filled 5f levels of neptunium too high and the empty ones too low, so the real gap may be much wider than r²SCAN's, as it was by 1.5 to 2 eV in our tests of three dioxides.", "With spin–orbit coupling a gap in r²SCAN is usually too narrow, so it needn't be nearer the real one than the gap without.", "r²SCAN can choose the wrong magnetic order, or give one to a crystal that really has none."], "caution": "Some of these results are doubtful; see the notes after them.", "values": {"electron_mass_mₑ": 2.3, "electron_masses_by_direction_mₑ": {"in the ab plane": 1.9, "along c": 4.2}, "electron_density_of_states_mass_mₑ": 4.6, "effective_density_of_conduction_states_at_300_K_per_cm3": 2.5e+20, "distance_to_the_next_conduction_band_of_its_spin_eV": 0.03, "hole_mass_mₑ": 8.1, "hole_masses_by_direction_mₑ": {"in the ab plane": 7.0, "along c": 12}, "hole_density_of_states_mass_mₑ": 11, "effective_density_of_valence_states_at_300_K_per_cm3": 8.9e+20, "distance_to_the_next_valence_band_of_its_spin_eV": 0.0}, "structure": {"cell": {"a": 3.927, "c": 6.839}, "sites": [["Np", "2d", "1/3", "2/3", 0.2783], ["O", "2d", "1/3", "2/3", 0.6272], ["S", "1a", 0, 0, 0]], "relaxed_in": "r²SCAN", "starting_structure": "a calculated one from the Materials Project"}, "ground_state": {"method": "r²SCAN", "program": "dft", "energy_above_hull_meV_per_atom": 0, "magnetic_order": "antiferromagnetic"}, "notes_on_the_results": {"notes": ["The gap of these bands, 0.94 eV, is well under HSE06's, 2.03, so their edges may be other states than the real ones, or have other shapes.", "The magnetic cell is twice as large as the crystal's primitive cell. That folds the bands, so the next band can be the same one, brought from another wavevector.", "The remaining notes are on the crystal's structure and ground state.", "In its magnetic order, a distortion strains the crystal by up to 0.5% and shifts atoms by up to 0.03 Å, which is averaged out in the structure that is given."], "on_the_method": {"known_error": "We have no test on magnets or on bands as narrow as its holes', whose masses depend strongly on the functional, and whose real carriers often hop as small polarons."}}, "run_times": {"this_property": ["r²SCAN single point with band energies, 6 runs (10 atoms, 216 k-points, spin-polarised): from 45 s (bands at 88 k-points) to 59 s (bands at 273 k-points) on 16 vCPUs (AMD EPYC), summing to 5.1 min.", "BoltzTraP2, band interpolation and Boltzmann transport (10 atoms, 20 bands, 618 irreducible k-points): 14 s on 4 vCPUs (AMD EPYC).", "Together these used 83 vCPU-minutes."]}}